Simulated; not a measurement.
{"formula": "NiMnP2O7", "space_group": "C2", "property": "orbital make-up of the electronic states", "method": {"name": "r²SCAN+U (U = 2.4 eV on Ni and 1.7 eV on Mn), with Löwdin's projections of the states", "program": "our DFT code", "known_error": "In our tests on eleven compounds of Cr to Ni, VASP's U, which acts on other orbitals than our DFT code's, gave the d states 1 to 9 points more of the valence edge, in one made the lowest empty state another band's, and moved the d states' centre up by up to 0.4 eV and the anion's p down by up to 0.6 in the five where those were compared, while another choice of orbitals often changes a share by 10 to 60% of itself."}, "notes": ["Our DFT code projects the states on free atoms' orbitals, made orthogonal by Löwdin's method, and our own script averages over energy, so counts and shares are approximate.", "A shell's centre is the mean energy of the middle 80% of its filled states, over all its element's atoms, and its marks are the means around their 10% and 90% points. Its count includes its share of the bonds, so a formally empty shell has one too.", "Energies are from the valence-band top, and states are counted down to −12 eV. A shell may have gaps between its marks, so its centre is a mean and needn't be a level. Weight in a distant band can pull a mark far out, and the centre too.", "The U lowers the filled states of the shell that it acts on and raises the empty ones, so these figures depend on its size.", "The shares of the highest filled and the lowest empty state are means over any states that are degenerate with them. Those within 0.3 eV can differ, since a flatter band nearby can outweigh that state.", "The rest of the states lies in shells that aren't named, such as most elements' outer s, or in no orbital, as between the atoms. Most metals' empty p shells aren't projected on, so their neighbours' counts and shares take in part of that weight.", "The remaining notes are on the crystal's structure and ground state.", "In our tests on oxides, the gap in r²SCAN with a U missed measured ones by 0.5 eV on average, and was about as often too wide as too narrow.", "r²SCAN+U can choose the wrong magnetic order, or give one to a crystal that really has none."], "caution": "Some of these results are doubtful; see the notes after them.", "values": {"filled_shells": {"Ni 3d": {"electrons_per_atom": 8.2, "centre_eV": -3.11, "lower_mark_eV": -5.8, "upper_mark_eV": -1.6}, "Mn 3d": {"electrons_per_atom": 5.2, "centre_eV": -2.13, "lower_mark_eV": -4.8, "upper_mark_eV": -0.4}, "P 3p": {"electrons_per_atom": 1.1, "centre_eV": -6.64, "lower_mark_eV": -10.5, "upper_mark_eV": -3.2}, "O 2p": {"electrons_per_atom": 5.1, "centre_eV": -4.19, "lower_mark_eV": -7.9, "upper_mark_eV": -1.5}}, "shares_within_0.3_eV_of_the_valence_band_top_percent": {"Mn 3d": 55, "O 2p": 38, "Ni 3d": 1, "P 3p": 1, "the rest": 4}, "shares_within_0.3_eV_of_the_conduction_band_bottom_percent": {"Ni 3d": 87, "O 2p": 7, "P 3p": 1, "the rest": 4}, "shares_of_the_highest_filled_state_percent": {"Mn 3d": 54, "O 2p": 40, "Ni 3d": 2, "P 3p": 1, "the rest": 4}, "shares_of_the_lowest_empty_state_percent": {"Ni 3d": 87, "O 2p": 6, "P 3p": 2, "Mn 3d": 1, "the rest": 5}}, "structure": {"cell": {"a": 6.536, "b": 8.378, "c": 4.507, "beta": 102.61}, "sites": [["Ni", "2a", 0, 0, 0], ["Mn", "2a", 0, 0.3781, 0], ["P", "4c", 0.2157, 0.6757, 0.4094], ["O", "2b", 0, 0.6331, 0.5], ["O", "4c", 0.1265, 0.1837, 0.2872], ["O", "4c", 0.2023, 0.8316, 0.2365], ["O", "4c", 0.2461, 0.5313, 0.2155]], "relaxed_in": "r²SCAN+U (U = 2.4 eV on Ni and 1.7 eV on Mn)", "starting_structure": "a calculated one from the Materials Project"}, "ground_state": {"method": "r²SCAN+U", "program": "our DFT code", "energy_above_hull_meV_per_atom": 0, "magnetic_order": "antiferromagnetic"}, "notes_on_the_results": {"notes": ["What a shell has below the lowest energy that is counted, as in the 2s bands of N, O and F, is left out, so its count can be short. That limit may run through a band here, so the marks and centres of P 3p may depend on it."]}, "run_times": {"this_property": ["Our DFT code, r²SCAN+U single point with density of states (22 atoms, 72 k-points, 819-point k-mesh for the density of states, spin-polarised): 93 s on 16 vCPUs (AMD EPYC)."]}}